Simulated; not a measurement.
{"formula": "BaBSe3", "space_group": "P2_1/c", "property": "electric field gradients and quadrupole couplings", "method": {"name": "r²SCAN+rVV10", "program": "dft", "known_error": "In our tests on 74 crystals, 83 quadrupole couplings of various elements lay typically 10% from the measured ones, and within 25% four times in five, though small ones can be far off."}, "notes": ["The gradients are for atoms at rest. Vzz is the tensor's principal value of largest size. A coupling is the size of eQVzz/h, for the isotope's tabulated quadrupole moment Q (Stone, IAEA, INDC(NDS)-0833, 2021). A site's number counts its element's sites in the structure's order.", "The remaining notes are on the crystal's structure and ground state.", "The gap in r²SCAN+rVV10 is typically 20 to 30% too narrow, by our tests."], "caution": "Some of these results are doubtful; see the notes after them.", "values": {"sites": {"Ba": {"Vzz_1e21_V_per_m2": 5.33, "asymmetry": 0.35, "isotope": "137Ba", "quadrupole_coupling_size_MHz": 30.4, "highest_NQR_line_MHz": 15.5}, "B": {"Vzz_1e21_V_per_m2": 2.18, "asymmetry": 0.49, "Vzz_axis": "at 90° to its shortest bond (to Se)", "isotope": "11B", "quadrupole_coupling_size_MHz": 2.14, "highest_NQR_line_MHz": 1.11}, "Se1": {"Vzz_1e21_V_per_m2": -22.9, "asymmetry": 0.36}, "Se2": {"Vzz_1e21_V_per_m2": -19.5, "asymmetry": 0.94}, "Se3": {"Vzz_1e21_V_per_m2": 46.0, "asymmetry": 0.91}}}, "structure": {"cell": {"a": 8.208, "b": 6.921, "c": 12.024, "beta": 127.72}, "sites": [["Ba", "4e", 0.2249, 0.2126, 0.1441], ["B", "4e", 0.3131, 0.7169, 0.491], ["Se", "4e", 0.1463, 0.5212, 0.3539], ["Se", "4e", 0.2637, 0.7, 0.123], ["Se", "4e", 0.4386, 0.1655, 0.4836]], "relaxed_in": "r²SCAN+rVV10", "starting_structure": "a calculated one from the Alexandria database"}, "ground_state": {"method": "r²SCAN+rVV10", "program": "dft", "energy_above_hull_meV_per_atom": 59, "magnetic_order": "none"}, "notes_on_the_results": {"notes": ["By Löwdin's projections, B's p orbital along the axis of Vzz holds 0.62 electrons, and the two across it 0.84 each on average. These counts move charge from anions to cations, so they compare only between sites with like neighbours, and to about 0.03 electron. In our tests such counts followed large changes of a gradient, but not always those of about 10%.", "Where the asymmetry is near 1, Vzz's sign and axis say little."]}, "run_times": {"this_property": ["r²SCAN+rVV10 single point with electric field gradients (20 atoms, 72 k-points): 18 s on 16 vCPUs (AMD EPYC).", "r²SCAN+rVV10 single point (20 atoms, 72 k-points): 27 s on 16 vCPUs (AMD EPYC).", "Together these used 12 vCPU-minutes."]}}